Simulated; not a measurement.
{"formula": "AgBiSnTe3", "space_group": "P2_1/m", "property": "band gap", "method": {"name": "HSE06, without phonons or spin–orbit coupling, but for the values that name the coupling", "program": "dft", "known_error": "In our tests on 56 compounds of Tl, Pb or Bi, HSE06 without spin–orbit coupling missed the measured gap by 0.5 eV on average, and was usually too wide."}, "notes": ["HSE06's band edges were sought on its k-mesh, at points where the ground state's bands lie at or near their edges, and where its own levels pointed to a narrower gap. So a place that symmetry doesn't fix is usually taken from those bands, and is only rough.", "The change that spin–orbit coupling makes to the gap is from HSE06 made self-consistent with it.", "In our tests on 16 gaps under 4 eV, HSE06 with the coupling was 0.2 eV narrower than measured on average, and it can be 1 eV narrower in an ionic crystal.", "Coordinates of k are in the reciprocal axes of the conventional cell.", "The remaining notes are on the crystal's structure and ground state.", "The ground state's two gaps alone don't show whether spin–orbit coupling has inverted the bands."], "caution": "Some of these results are doubtful; see the notes after them.", "values": {"band_gap_eV": 0.89, "gap_type": "indirect", "valence_top_at": "near k = (0.08, 0.06, −0.15)", "conduction_bottom_at": "near k = (0, 0.47, 0.21)", "least_direct_gap_eV": 1.15, "least_direct_gap_at": "near k = (0.01, 0.45, −0.38)", "band_gap_with_spin_orbit_eV": 0.56, "least_direct_gap_with_spin_orbit_eV": 0.78}, "structure": {"cell": {"a": 8.696, "b": 4.34, "c": 9.998, "beta": 101.58}, "sites": [["Ag", "2e", 0.0698, 0.25, 0.0822], ["Bi", "2e", 0.6797, 0.25, 0.6425], ["Sn", "2e", 0.1999, 0.25, 0.7872], ["Te", "2e", 0.0738, 0.25, 0.3644], ["Te", "2e", 0.5838, 0.25, 0.3352], ["Te", "2e", 0.729, 0.25, 0.9814]], "relaxed_in": "r²SCAN+rVV10", "starting_structure": "a calculated one from the Alexandria database"}, "ground_state": {"method": "r²SCAN+rVV10", "program": "dft", "energy_above_hull_meV_per_atom": 58, "band_gap_eV": 0.64, "band_gap_with_spin_orbit_eV": 0.38, "magnetic_order": "none"}, "notes_on_the_results": {"notes": ["In so narrow a gap the coupling may have inverted the bands, which this calculation doesn't check."]}, "run_times": {"this_property": ["HSE06 single point with band energies, 3 runs (12 atoms): from 27 s (12 k-points, bands at 12 k-points) to 50 s (48 k-points, bands at 10 k-points) on 16 vCPUs (AMD EPYC), summing to 1.8 min.", "HSE06 single point, 3 runs (12 atoms): from 13 s (12 k-points) to 41 s (48 k-points) on 16 vCPUs (AMD EPYC), summing to 78 s.", "HSE06+SOC single point with band energies (12 atoms, 30 k-points, bands at 5 k-points): 2.8 min on 32 vCPUs (AMD EPYC).", "Together these used 2.3 vCPU-hours."]}}